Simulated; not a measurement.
{"material": "β-AlGaO₃/β-Al₁.₂₅In₀.₂₅Ga₀.₅O₃ on β-Ga₂O₃(−201)", "family": "junctions of β-Ga₂O₃'s alloys", "design": {"substrate": "beta-Ga2O3", "face": "-201", "first": "beta-AlGaO3", "second": "beta-Al1.25In0.25Ga0.5O3"}, "junction": "β-AlGaO₃/β-Al₁.₂₅In₀.₂₅Ga₀.₅O₃ on β-Ga₂O₃(−201)", "structure": "β-gallia", "substrate": "β-Ga₂O₃", "face": "(−201)", "method": {"program": "dft", "version": "0.2.0 for most permittivities and relaxations of superlattices", "settings": "PAW at 520 eV. Each layer is relaxed in r²SCAN as a strained bulk crystal. Its band edges are those of a dielectric-dependent hybrid, which is PBE0 with its share of exact exchange set once to the inverse of the layer's electronic permittivity in r²SCAN. r²SCAN adds the shifts from a finer k-mesh and from spin–orbit coupling. The potentials at the atoms of an r²SCAN superlattice line up the two layers, whose middles are held while the interfaces relax, and the barriers are the mean of its two interfaces'."}, "check_against_measurements": {"summary": "The barrier for electrons was compared with 10 measured junctions of β-(Al,Ga)₂O₃ on β-Ga₂O₃ (Bhuiyan et al., 2020, 2021 and 2023; Wakabayashi et al., 2018), each a valence offset from photoemission plus measured gaps, with up to 52% Al, which was rounded to eighths. Its mean error was 0.07 eV in a value and 0.12 eV in a change between two junctions, but nine of the ten come from one laboratory and are uncertain by 0.15 to 0.2 eV, and four are on (100), which isn't offered here since its calculated value depends by up to 0.2 eV on where the alloy's cell is cut. The barrier for holes, on which the type of alignment rests, failed its check, and the face's effect, alloys with In or more Al, other substrates and the gaps are unchecked.", "properties": {"barrier for electrons": {"bar": "met", "least_change_taken_as_resolved": "0.2 eV"}}, "failed": {"barrier for holes": "an error in a change of 0.133 eV, against a bar of 0.06 and 0.125 for predicting no change"}}, "warnings": "An alloy is one small ordered cell, the interfaces are undoped, and the atoms don't vibrate. Whether a layer could be grown, or would relax its strain, separate or take another structure, is untested.", "definitions": "The barrier for electrons is the second layer's conduction edge less the first's, and that for holes is the first's valence edge less the second's. Of the four methods, the last is the result, and the only one that the check against measurements speaks of. The substrate only sets the lattice in the plane. Strain is positive under tension, against a lattice that in an alloy is interpolated linearly between calculated ones.", "barriers_from_the_first_layer_into_the_second_eV": {"r²SCAN": {"electrons": -0.009, "holes": -0.118}, "HSE06": {"electrons": -0.041, "holes": -0.112}, "dielectric-dependent hybrid": {"electrons": -0.03, "holes": -0.065}, "that hybrid with spin–orbit coupling": {"electrons": -0.03, "holes": -0.066}}, "calculated_alignment": "between straddling and staggered, as one barrier is under 0.1 eV", "layers": [{"material": "β-AlGaO₃", "is_an_ordered_model_of_an_alloy": true, "strains_along_the_cell_vectors_in_the_plane_percent": [1.9, 2.19], "principal_strains_in_the_plane_percent": [1.9, 2.19], "strain_along_the_growth_percent": -1.43, "mean_bonds_A": {"Al–O": 1.955, "Ga–O in tetrahedra": 1.854}, "electronic_permittivity_r2scan": 3.38, "share_of_exact_exchange": 0.296, "orbitals_of_the_edges_r2scan": {"valence": {"O 2p": 0.984, "Ga 3d": 0.009}, "conduction": {"O 2s": 0.307, "O 2p": 0.055, "Al 3s": 0.213, "Ga 4s": 0.422}}, "gap_eV": {"r²SCAN": 3.721, "HSE06": 4.841, "dielectric-dependent hybrid": 6.053, "that hybrid with spin–orbit coupling": 6.054}, "structure_before_relaxing_A": {"symbols": ["O", "O", "O", "O", "O", "O", "O", "O", "O", "O", "O", "O", "Al", "Al", "Al", "Al", "Ga", "Ga", "Ga", "Ga"], "cell": [[14.736743, 0.0, 0.0], [0.0, 3.039, 0.0], [3.330335, 0.0, 4.558076]], "positions": [[3.272139, 0.0, 0.989102], [10.640511, 1.5195, 0.989102], [13.037854, 0.0, 1.002777], [5.669483, 1.5195, 1.002777], [8.191964, 0.0, 1.20789], [15.560335, 1.5195, 1.20789], [9.875115, 0.0, 3.350186], [2.506743, 1.5195, 3.350186], [5.029224, 0.0, 3.555299], [12.397596, 1.5195, 3.555299], [14.794939, 0.0, 3.568973], [7.426567, 1.5195, 3.568973], [5.030475, 0.0, 0.027348], [12.398847, 1.5195, 0.027348], [13.036604, 0.0, 4.530727], [5.668232, 1.5195, 4.530727], [14.692616, 0.0, 1.754859], [7.324244, 1.5195, 1.754859], [3.374463, 0.0, 2.803217], [10.742835, 1.5195, 2.803217]]}, "structure_after_relaxing_A": {"symbols": ["O", "O", "O", "O", "O", "O", "O", "O", "O", "O", "O", "O", "Al", "Al", "Al", "Al", "Ga", "Ga", "Ga", "Ga"], "cell": [[14.736743, 0.0, 0.0], [0.0, 3.039, 0.0], [3.449676, 0.0, 4.547527]], "positions": [[3.325463, -0.0, 0.968839], [10.693835, 1.5195, 0.968839], [13.058429, -0.0, 0.946653], [5.690057, 1.5195, 0.946653], [8.270512, -0.0, 1.162664], [15.638884, 1.5195, 1.162664], [9.915907, -0.0, 3.384862], [2.547535, 1.5195, 3.384862], [5.12799, -0.0, 3.600874], [12.496362, 1.5195, 3.600874], [14.860956, -0.0, 3.578687], [7.492584, 1.5195, 3.578687], [5.008453, -0.0, 0.016292], [12.376825, 1.5195, 0.016292], [13.177966, -0.0, 4.531235], [5.809594, 1.5195, 4.531235], [14.737211, -0.0, 1.708095], [7.368839, 1.5195, 1.708095], [3.449208, -0.0, 2.839431], [10.81758, 1.5195, 2.839431]]}}, {"material": "β-Al₁.₂₅In₀.₂₅Ga₀.₅O₃", "is_an_ordered_model_of_an_alloy": true, "strains_along_the_cell_vectors_in_the_plane_percent": [0.58, 1.13], "principal_strains_in_the_plane_percent": [0.58, 1.13], "strain_along_the_growth_percent": -0.6, "mean_bonds_A": {"In–O": 2.133, "Al–O": 1.959, "Al–O in tetrahedra": 1.786, "Ga–O in tetrahedra": 1.841}, "electronic_permittivity_r2scan": 3.32, "share_of_exact_exchange": 0.302, "orbitals_of_the_edges_r2scan": {"valence": {"O 2p": 0.978, "Al 3p": 0.013}, "conduction": {"O 2s": 0.278, "O 2p": 0.112, "In 5s": 0.177, "In 5p": 0.006, "Al 3s": 0.158, "Al 3p": 0.015, "Ga 4s": 0.25}}, "gap_eV": {"r²SCAN": 3.594, "HSE06": 4.688, "dielectric-dependent hybrid": 5.958, "that hybrid with spin–orbit coupling": 5.958}, "structure_before_relaxing_A": {"symbols": ["O", "O", "O", "O", "O", "O", "O", "O", "O", "O", "O", "O", "In", "Al", "Al", "Al", "Al", "Ga", "Al", "Ga"], "cell": [[14.736743, 0.0, 0.0], [0.0, 3.039, 0.0], [3.374731, 0.0, 4.610527]], "positions": [[3.281773, 0.0, 1.000484], [10.650145, 1.5195, 1.000484], [13.047622, 0.0, 1.014316], [5.67925, 1.5195, 1.014316], [8.203728, 0.0, 1.22179], [15.5721, 1.5195, 1.22179], [9.907746, 0.0, 3.388737], [2.539374, 1.5195, 3.388737], [5.063853, 0.0, 3.596211], [12.432225, 1.5195, 3.596211], [14.829701, 0.0, 3.610043], [7.461329, 1.5195, 3.610043], [5.030741, 0.0, 0.027663], [12.399113, 1.5195, 0.027663], [13.080733, 0.0, 4.582864], [5.712362, 1.5195, 4.582864], [14.709708, 0.0, 1.775053], [7.341336, 1.5195, 1.775053], [3.401766, 0.0, 2.835474], [10.770138, 1.5195, 2.835474]]}, "structure_after_relaxing_A": {"symbols": ["O", "O", "O", "O", "O", "O", "O", "O", "O", "O", "O", "O", "In", "Al", "Al", "Al", "Al", "Ga", "Al", "Ga"], "cell": [[14.736743, 0.0, 0.0], [0.0, 3.039, 0.0], [3.447708, 0.0, 4.60645]], "positions": [[3.0753, 0.0, 1.084934], [10.786564, 1.5195, 0.924691], [13.107304, 0.0, 0.940827], [5.779257, 1.5195, 1.164332], [8.39923, 0.0, 1.19437], [15.461669, 1.5195, 1.250026], [10.146071, 0.0, 3.333217], [2.551399, 1.5195, 3.383127], [4.890428, 0.0, 3.708285], [12.624684, 1.5195, 3.63986], [14.911138, 0.0, 3.560361], [7.292937, 1.5195, 3.579047], [4.986495, 0.0, 0.007771], [12.436574, 1.5195, -0.031652], [13.289766, 0.0, 4.57305], [5.584055, 1.5195, 4.620743], [14.695327, 0.0, 1.755765], [7.491988, 1.5195, 1.723781], [3.319764, 0.0, 2.875812], [11.014566, 1.5195, 2.776159]]}}], "superlattice": {"thicknesses_A": {"β-Al₁.₂₅In₀.₂₅Ga₀.₅O₃": 13.8, "β-AlGaO₃": 13.6}, "atoms_held": [1, 4, 7, 10, 13, 16, 19, 22, 25, 28, 31, 34, 37, 40, 43, 46, 49, 52, 55, 58, 61, 64, 67, 70, 73, 76, 79, 82, 85, 88, 91, 94, 97, 100, 103, 106, 109, 112, 115, 118], "structure_before_relaxing_A": {"symbols": ["O", "O", "O", "O", "O", "O", "O", "O", "O", "O", "O", "O", "O", "O", "O", "O", "O", "O", "O", "O", "O", "O", "O", "O", "O", "O", "O", "O", "O", "O", "O", "O", "O", "O", "O", "O", "In", "In", "In", "Al", "Al", "Al", "Al", "Al", "Al", "Al", "Al", "Al", "Al", "Al", "Al", "Ga", "Ga", "Ga", "Al", "Al", "Al", "Ga", "Ga", "Ga", "O", "O", "O", "O", "O", "O", "O", "O", "O", "O", "O", "O", "O", "O", "O", "O", "O", "O", "O", "O", "O", "O", "O", "O", "O", "O", "O", "O", "O", "O", "O", "O", "O", "O", "O", "O", "Al", "Al", "Al", "Al", "Al", "Al", "Al", "Al", "Al", "Al", "Al", "Al", "Ga", "Ga", "Ga", "Ga", "Ga", "Ga", "Ga", "Ga", "Ga", "Ga", "Ga", "Ga"], "cell": [[14.736743, 0.0, 0.0], [0.0, 3.039, 0.0], [5.955409, 0.0, 27.461931]], "positions": [[3.0753, 0.0, 1.084934], [6.523008, 0.0, 5.691384], [9.970716, 0.0, 10.297834], [10.786564, 1.5195, 0.924691], [14.234272, 1.5195, 5.531141], [2.945237, 1.5195, 10.137591], [13.107304, 0.0, 0.940827], [1.818269, 0.0, 5.547277], [5.265977, 0.0, 10.153727], [5.779257, 1.5195, 1.164332], [9.226965, 1.5195, 5.770782], [12.674673, 1.5195, 10.377232], [8.39923, 0.0, 1.19437], [11.846938, 0.0, 5.80082], [15.294646, 0.0, 10.40727], [0.724926, 1.5195, 1.250026], [4.172634, 1.5195, 5.856476], [7.620342, 1.5195, 10.462926], [10.146071, 0.0, 3.333217], [13.593779, 0.0, 7.939667], [17.041487, 0.0, 12.546117], [2.551399, 1.5195, 3.383127], [5.999107, 1.5195, 7.989577], [9.446815, 1.5195, 12.596027], [4.890428, 0.0, 3.708285], [8.338136, 0.0, 8.314735], [11.785844, 0.0, 12.921185], [12.624684, 1.5195, 3.63986], [16.072392, 1.5195, 8.24631], [4.783357, 1.5195, 12.85276], [14.911138, 0.0, 3.560361], [3.622103, 0.0, 8.166811], [7.069811, 0.0, 12.773261], [7.292937, 1.5195, 3.579047], [10.740645, 1.5195, 8.185497], [14.188353, 1.5195, 12.791947], [4.986495, 0.0, 0.007771], [8.434203, 0.0, 4.614221], [11.881911, 0.0, 9.220671], [18.391983, 1.5195, 27.430279], [1.147539, 1.5195, 4.574798], [4.595247, 1.5195, 9.181248], [13.289766, 0.0, 4.57305], [2.000731, 0.0, 9.1795], [5.448439, 0.0, 13.78595], [5.584055, 1.5195, 4.620743], [9.031763, 1.5195, 9.227193], [12.479471, 1.5195, 13.833643], [14.695327, 0.0, 1.755765], [3.406292, 0.0, 6.362215], [6.854, 0.0, 10.968665], [7.491988, 1.5195, 1.723781], [10.939696, 1.5195, 6.330231], [14.387404, 1.5195, 10.936681], [3.319764, 0.0, 2.875812], [6.767472, 0.0, 7.482262], [10.21518, 0.0, 12.088712], [11.014566, 1.5195, 2.776159], [14.462274, 1.5195, 7.382609], [3.173239, 1.5195, 11.989059], [13.668587, 0.0, 14.788189], [17.118263, 0.0, 19.335716], [5.831196, 0.0, 23.883243], [6.300216, 1.5195, 14.788189], [9.749892, 1.5195, 19.335716], [13.199568, 1.5195, 23.883243], [8.66481, 0.0, 14.766003], [12.114486, 0.0, 19.31353], [15.564162, 0.0, 23.861057], [16.033181, 1.5195, 14.766003], [4.746114, 1.5195, 19.31353], [8.19579, 1.5195, 23.861057], [3.876893, 0.0, 14.982014], [7.326569, 0.0, 19.529541], [10.776245, 0.0, 24.077068], [11.245265, 1.5195, 14.982014], [14.694941, 1.5195, 19.529541], [18.144617, 1.5195, 24.077068], [5.522288, 0.0, 17.204212], [8.971964, 0.0, 21.751739], [12.42164, 0.0, 26.299266], [12.890659, 1.5195, 17.204212], [16.340335, 1.5195, 21.751739], [19.790011, 1.5195, 26.299266], [15.471114, 0.0, 17.420224], [18.92079, 0.0, 21.967751], [7.633723, 0.0, 26.515278], [8.102743, 1.5195, 17.420224], [11.552419, 1.5195, 21.967751], [15.002095, 1.5195, 26.515278], [10.467337, 0.0, 17.398037], [13.917013, 0.0, 21.945564], [17.366689, 0.0, 26.493091], [17.835708, 1.5195, 17.398037], [6.548641, 1.5195, 21.945564], [9.998317, 1.5195, 26.493091], [15.351577, 0.0, 13.835642], [4.06451, 0.0, 18.383169], [7.514186, 0.0, 22.930696], [7.983206, 1.5195, 13.835642], [11.432882, 1.5195, 18.383169], [14.882558, 1.5195, 22.930696], [8.784347, 0.0, 18.350585], [12.234023, 0.0, 22.898112], [15.683699, 0.0, 27.445639], [16.152718, 1.5195, 18.350585], [19.602394, 1.5195, 22.898112], [8.315327, 1.5195, 27.445639], [10.343592, 0.0, 15.527445], [13.793268, 0.0, 20.074972], [17.242944, 0.0, 24.622499], [17.711963, 1.5195, 15.527445], [6.424896, 1.5195, 20.074972], [9.874572, 1.5195, 24.622499], [13.792332, 0.0, 16.658781], [17.242008, 0.0, 21.206308], [5.954941, 0.0, 25.753835], [6.423961, 1.5195, 16.658781], [9.873637, 1.5195, 21.206308], [13.323313, 1.5195, 25.753835]]}, "structure_after_relaxing_A": {"symbols": ["O", "O", "O", "O", "O", "O", "O", "O", "O", "O", "O", "O", "O", "O", "O", "O", "O", "O", "O", "O", "O", "O", "O", "O", "O", "O", "O", "O", "O", "O", "O", "O", "O", "O", "O", "O", "In", "In", "In", "Al", "Al", "Al", "Al", "Al", "Al", "Al", "Al", "Al", "Al", "Al", "Al", "Ga", "Ga", "Ga", "Al", "Al", "Al", "Ga", "Ga", "Ga", "O", "O", "O", "O", "O", "O", "O", "O", "O", "O", "O", "O", "O", "O", "O", "O", "O", "O", "O", "O", "O", "O", "O", "O", "O", "O", "O", "O", "O", "O", "O", "O", "O", "O", "O", "O", "Al", "Al", "Al", "Al", "Al", "Al", "Al", "Al", "Al", "Al", "Al", "Al", "Ga", "Ga", "Ga", "Ga", "Ga", "Ga", "Ga", "Ga", "Ga", "Ga", "Ga", "Ga"], "cell": [[14.736743, 0.0, 0.0], [0.0, 3.039, 0.0], [5.955409, 0.0, 27.461931]], "positions": [[3.103874, -0.0, 1.122355], [6.523008, 0.0, 5.691384], [9.981686, -0.0, 10.307519], [10.785426, 1.5195, 0.964269], [14.234272, 1.5195, 5.531141], [2.93084, 1.5195, 10.181255], [13.115752, -0.0, 0.984798], [1.818269, 0.0, 5.547277], [5.275578, 0.0, 10.138895], [5.769681, 1.5195, 1.165915], [9.226965, 1.5195, 5.770782], [12.716837, 1.5195, 10.393569], [8.392812, -0.0, 1.220217], [11.846938, 0.0, 5.80082], [15.297766, 0.0, 10.374551], [0.736965, 1.5195, 1.258689], [4.172634, 1.5195, 5.856476], [7.628268, 1.5195, 10.475986], [10.148986, -0.0, 3.353876], [13.593779, 0.0, 7.939667], [16.811967, -0.0, 12.626134], [2.558442, 1.5195, 3.392522], [5.999107, 1.5195, 7.989577], [9.4577, 1.5195, 12.620862], [4.90586, -0.0, 3.721597], [8.338136, 0.0, 8.314735], [11.877737, 0.0, 12.848819], [12.635589, 1.5195, 3.648385], [16.072392, 1.5195, 8.24631], [4.651724, 1.5195, 12.841339], [14.920674, -0.0, 3.569291], [3.622103, 0.0, 8.166811], [6.995625, -0.0, 12.774478], [7.290495, 1.5195, 3.586929], [10.740645, 1.5195, 8.185497], [14.390067, 1.5195, 12.833852], [4.994339, 0.0, -0.004479], [8.434203, 0.0, 4.614221], [11.899579, -0.0, 9.243269], [18.395565, 1.5195, 27.486701], [1.147539, 1.5195, 4.574798], [4.595219, 1.5195, 9.205476], [13.293716, -0.0, 4.587131], [2.000731, 0.0, 9.1795], [5.337017, -0.0, 13.771959], [5.594217, 1.5195, 4.638185], [9.031763, 1.5195, 9.227193], [12.632935, 1.5195, 13.731829], [14.707119, -0.0, 1.775885], [3.406292, 0.0, 6.362215], [6.847243, 0.0, 10.962555], [7.478545, 1.5195, 1.736059], [10.939696, 1.5195, 6.330231], [14.43672, 1.5195, 10.967386], [3.338454, -0.0, 2.909024], [6.767472, 0.0, 7.482262], [10.243445, 0.0, 12.100583], [11.017697, 1.5195, 2.810071], [14.462274, 1.5195, 7.382609], [2.984085, 1.5195, 12.064269], [13.639424, 0.0, 14.746315], [17.118263, 0.0, 19.335716], [5.820894, 0.0, 23.872202], [6.300366, 1.5195, 14.75421], [9.749892, 1.5195, 19.335716], [13.212874, 1.5195, 23.840155], [8.654521, 0.0, 14.720521], [12.114486, 0.0, 19.31353], [15.551848, -0.0, 23.877052], [16.031897, 1.5195, 14.754501], [4.746114, 1.5195, 19.31353], [8.163726, 1.5195, 23.844565], [3.880258, 0.0, 14.961872], [7.326569, 0.0, 19.529541], [10.779199, -0.0, 24.112345], [11.232129, 1.5195, 14.988853], [14.694941, 1.5195, 19.529541], [18.132823, 1.5195, 24.062166], [5.522651, 0.0, 17.191854], [8.971964, 0.0, 21.751739], [12.664032, 0.0, 26.222245], [12.888799, 1.5195, 17.199564], [16.340335, 1.5195, 21.751739], [19.769851, 1.5195, 26.268766], [15.454133, 0.0, 17.408357], [18.92079, 0.0, 21.967751], [7.516797, -0.0, 26.608295], [8.094652, 1.5195, 17.412058], [11.552419, 1.5195, 21.967751], [15.139631, 1.5195, 26.532487], [10.457362, -0.0, 17.393355], [13.917013, 0.0, 21.945564], [17.438969, 0.0, 26.495132], [17.83196, 1.5195, 17.389384], [6.548641, 1.5195, 21.945564], [9.781206, 1.5195, 26.449686], [15.338103, 0.0, 13.827257], [4.06451, 0.0, 18.383169], [7.494053, 0.0, 22.908809], [7.978281, 1.5195, 13.779051], [11.432882, 1.5195, 18.383169], [14.882301, 1.5195, 22.901328], [8.781318, 0.0, 18.338264], [12.234023, 0.0, 22.898112], [15.794763, 0.0, 27.468636], [16.140683, 1.5195, 18.331738], [19.602394, 1.5195, 22.898112], [8.149877, 1.5195, 27.551322], [10.327171, 0.0, 15.512833], [13.793268, 0.0, 20.074972], [17.245149, -0.0, 24.632621], [17.714495, 1.5195, 15.51212], [6.424896, 1.5195, 20.074972], [9.83124, 1.5195, 24.58652], [13.773768, 0.0, 16.619503], [17.242008, 0.0, 21.206308], [5.917174, -0.0, 25.738249], [6.421117, 1.5195, 16.629587], [9.873637, 1.5195, 21.206308], [13.526427, 1.5195, 25.674078]]}}, "run_times": ["r²SCAN relaxation of a strained layer in the DFT code, 2 runs (20 atoms): 27 to 44 s each on 16 vCPUs (AMD EPYC).", "r²SCAN bands and permittivity of a strained layer in the DFT code, 2 runs (20 atoms): 119 to 147 s each on 16 vCPUs (AMD EPYC).", "r²SCAN, HSE06, dielectric-dependent hybrid and spin–orbit levels of a strained layer in the DFT code, 2 runs (20 atoms): 31 to 56 s each on 16 vCPUs (AMD EPYC, Intel Xeon).", "r²SCAN relaxation of the superlattice (120 atoms): 52 s on 16 vCPUs (AMD EPYC)."]}